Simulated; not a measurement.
{"formula": "In7GeIrO8", "space_group": "F-43m", "property": "point defect", "of": {"defect": "S on O's site", "site": ["O", "16e", 0.8796, 0.8796, 0.8796]}, "method": {"name": "r²SCAN supercell at one k-point, searched from several starting structures in PBEsol, corrected for its size, and set against HSE06's band edges", "program": "VASP 6.6.1, with our DFT code for the band edges and the permittivity, and pydefect 0.10.1 for the correction", "known_error": "This sort of defect wasn't checked systematically, but donors' levels deeper than 0.1 eV were 0.4 eV from measured ones on average, and anion vacancies' 0.6 eV; formation energies were 0.5 eV off for Schottky and Frenkel pairs, nearly all in halides, and a like calculation of neutral oxygen vacancies was 0.8 eV off."}, "notes": ["The band edges are HSE06's, by our DFT code, 1.4 eV apart. Aligned by the mean electrostatic potential, HSE06's valence-band top lies 0.33 eV below r²SCAN's, and its conduction-band bottom 0.27 eV above r²SCAN's, whose gap is 0.78 eV with the supercell's settings. These values leave out spin–orbit coupling, which narrows the ground state's gap by 0.10 eV. Unless it is said below, a deep level stays put while those edges move, so its depth changes by that edge's shift.", "An electron that might trap itself beside it wasn't sought. Only the nearest neighbours are listed, so longer bonds may be left out.", "The remaining notes are on the crystal's structure and ground state.", "The gap of an oxide of Zn, Cd, In or tetravalent Sn in r²SCAN is often half the real one."], "caution": "Some of these results are doubtful; see the notes after them.", "structure": {"cell": {"a": 10.162}, "sites": [["In", "4a", 0, 0, 0], ["In", "24g", 0.5007, 0.25, 0.25], ["Ge", "4b", 0.5, 0.5, 0.5], ["Ir", "4c", 0.25, 0.25, 0.25], ["O", "16e", 0.6011, 0.6011, 0.6011], ["O", "16e", 0.8796, 0.8796, 0.8796]], "relaxed_in": "r²SCAN", "starting_structure": "a calculated one from the Materials Project"}, "values": {"stable_charges": null, "transition_levels": null, "formation_energy_with_fermi_level_at_valence_band_top_eV": null, "formation_energy_with_fermi_level_in_mid_gap_eV": null}, "ground_state": {"method": "r²SCAN", "program": "our DFT code", "energy_above_hull_meV_per_atom": 0, "magnetic_order": "none"}, "notes_on_the_results": {"notes": ["Charges from +2 to −2 were calculated, in a supercell of 68 atoms whose images lie 10.2 Å apart. There, at one mean-value k-point, away from Γ, VASP relaxed 17 defect structures with PBEsol, and then, with r²SCAN, the best at each charge that the defect held. A relaxation stops, often at its first step in the second functional, once it is predicted to gain under 4 meV more in the first or 8 meV in the second, and that gain is counted. One that runs out of steps may have up to 50 meV left. The size correction (after Kumagai and Oba) uses a static permittivity of 16.5. Of two sites it is on the one that is lowest at a charge of 0, by 0.44 eV in PBEsol. Its other charges were started only there, and on another site its levels may differ.", "The defect's levels aren't settled, since the search for a trapped hole found only one that has at most a quarter of its orbital on any one atom, and whose depth this method can't give.", "What follows is what came out all the same, and none of it is settled. As the Fermi level rises through the gap, the defect's charge goes from +2 to 0. (+2/0) lies 0.19 eV above the valence-band top and 1.19 eV below the conduction-band bottom. It takes more than one electron at once, and there the charge +1 lies at most 0.19 eV higher (which is what a free hole adds to the charge of 0), so the size of any negative U isn't known. At a charge of +2 the hole has a wide orbital made of the band's own states, so that hole's energy is counted from the valence-band top, and moves with it from r²SCAN to HSE06.", "At a charge of 0, it has 4 In at 2.51 to 2.59 Å, where O had 4 In at 2.12 to 2.22 Å, and lies 0.5 Å off the site, and one In atom has moved 1.0 Å away from the defect's site. At a charge of +2, it has 4 In at 2.53 to 2.65 Å and 1 O at 2.98 Å, where O had 4 In at 2.12 to 2.22 Å and 1 O at 2.84 Å, and lies 0.5 Å off the site, and one In atom has moved 1.0 Å away from the defect's site.", "Formation energy, not settled: 1.02 eV with the Fermi level in mid-gap (0.64 eV at the valence-band top and 1.02 eV at the conduction-band bottom), under the conditions of growth that favour the defect most, with chemical potentials, counted from the elements at 0 K, of −1.03 eV for S and −2.84 eV for O, in equilibrium with solid IrGe from the Materials Project, solid InS from the Materials Project and solid In₂S₃ from the Materials Project.", "This method has missed carriers that trap themselves on low-spin Co in its oxides, so it may miss one on Ir here, and a level near a band edge may in truth be deeper. That near the valence-band top, and at so high a charge, (+2/0) may not lie in the gap at all, given the error of the correction for the cell's size.", "These further numbers aren't settled. A state at a charge of +1 isn't counted, since a carrier might trap itself more deeply. If it is counted, then by r²SCAN's own states, at +2, +1 and 0, (+2/+1) lies 0.06 eV above the valence-band top, and (+1/0) lies 0.33 eV above the valence-band top. A carrier in a wide orbital is counted from its band edge there, and moves with it from r²SCAN to HSE06. The energy of a hole in a wide orbital depends on the cell. At its one k-point, the perfect crystal's highest filled level lies 0.03 eV below the valence-band top. At a charge of +1 the search for a trapped hole found one that is bound by 0.66 eV, but only 13% of it lies on its leading atom. The distortion that traps the hole costs 0.32 eV, so that its light would peak at 0.41 eV."]}, "run_times": {"this_property": ["Our DFT code, HSE06 single point (17 atoms, 4×4×4 k-mesh): 34 s on 16 vCPUs (AMD EPYC).", "Our DFT code, r²SCAN single point with band energies (17 atoms, 4×4×4 k-mesh, bands at 4 k-points): 11 s on 4 vCPUs (AMD EPYC).", "Our DFT code, r²SCAN DFPT Γ-point phonons, permittivity and Born charges with their ground state (17 atoms, 5×5×5 k-mesh, further k-points of its own for the field's response): 2.2 min on 16 vCPUs (AMD EPYC).", "pydefect, finite-size charge corrections, 23 runs: 2 to 7 s each on 4 vCPUs (AMD EPYC), summing to 69 s.", "Its runs, timed or not, include those on the perfect crystal, and any on an element, but not those behind its hull of competing phases."]}}